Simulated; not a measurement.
{"property": "hyperfine couplings of a paramagnetic defect, as ESR and ENDOR would see them", "host": "α-Al₂O₃", "formula": "Al2O3", "defect": "Ca on a site of Al next to La on a site of Al", "symbol": "Ca_Al–La_Al", "charge": 0, "spin_S": "1/2", "method": "Every coupling is calculated by DFT, and not measured, in the plane-wave PAW program VASP 6.6.1 (a patched build), with the tensors as in Szász, Hornos, Marsman and Gali (Phys. Rev. B 88, 075202). Each is under its method's name: the screened hybrid HSE06; DD-PBE0, an unscreened hybrid with a share of 1/ε∞ = 0.322 of exact exchange (with ε∞ from r²SCAN in our DFT code); the meta-GGA r²SCAN; or the GGA PBEsol. With less exact exchange a trapped carrier tends to spread further. The cell has 190 sites, on r²SCAN's lattice from our DFT code, with the Γ point alone, a cutoff of 400 eV and the PAW files Al_GW, Ca_sv_GW, La_GW and O. The starting structure and the spin came from an earlier search over sites, shapes and spins, in r²SCAN and HSE06 in our DFT code. HSE06 relaxed it at that spin, aiming at forces under 0.05 eV/Å. Each method was then made self-consistent at that one structure and spin, from HSE06's orbitals. The contact term includes VASP's perturbative term for the core's polarisation at O, which VASP finds with a GGA's potential in every method. It leaves out the frozen core's polarisation at Al, Ca and La. No quadrupole coupling is given for La, as the field gradient there depends too much on the PAW file or on spin–orbit coupling. The calculation is scalar-relativistic, with no spin–orbit coupling, and so has no g shift and no orbital term. It has no vibrations either. Nuclear spins, moments and abundances are from EasySpin's table, after Stone (IAEA INDC(NDS)-0658 and 0650).", "lab_check": "For nuclei other than transition-metal guests' own, the method passed its check against 73 measured couplings of 45 centres: HSE06's median error in a coupling's size was 7%, with 65 within 30%. DD-PBE0's was 7%, r²SCAN's 10% and PBEsol's 19%. HSE06's median error in 16 measured quadrupole couplings' sizes was 8%, and 58 of 71 centres had the point group of their source's model. Signs weren't checked, and many of the measured values were read from abstracts or from others' tables. Another 8 measured centres have no finished calculation.", "known_error": "In tests in HSE06 on a few centres, the largest coupling of the atom with the most spin changed by up to 7% in a cell twice as large (5 centres, in SiC, AlN, Si₃N₄ and HfO₂), by up to 3% with a higher cutoff and finer grids (9 centres), and by under 1% when relaxed further (10). In the first two of those tests, weaker couplings changed by up to 11% and 6%. All of those were at the Γ point. For five more centres in smaller cells of InGaZnO₄, In₂O₃ and ZnO, three of them at a mean-value point, the higher cutoff and finer grids changed none by over 4%. In narrower gaps the spin reaches further, and the errors are larger: for Se⁺ in Si, in PBEsol, 512 sites on a mesh changed the nearest Si's coupling by about 20%, and a weaker one by over a factor of two. Each PAW file was tested on a few small radicals or free ions, against all-electron X2C in PySCF in the same functional, with the coupling's operator by our own code. Each isotope below has VASP's error in a for the worst test with s-like spin, and for the worst with pure p or d spin, whose a comes from polarisation alone, where there was such a test. Those errors are percentages of the all-electron HSE06 value, and a positive one lies on the side away from zero. With p or d spin, much of r²SCAN's and PBEsol's difference from HSE06 in a is this error in the core's treatment, so b and the atoms' spins compare the functionals more fairly. The field gradients weren't tested in that way. Quadrupole couplings of B, Zn, Ga, Ge and In may be somewhat off. Searching 61 defects again, with three times the random moves, found a lower state at 7 of their 183 stable charges (4%).", "definitions": "Couplings are for H = S·A·I, with the state's whole spin S, and include the sign of the isotope's magnetic moment. The isotropic part a is the contact term. The axial part b is half of the dipolar principal value of largest size, so an axial tensor has a + 2b along its axis and a − b across it. At g = 2, 28.0 MHz splits a line by 1 mT. Vzz is the electric field gradient's principal value of largest size, and η is |Vxx − Vyy|/|Vzz|. In the methods other than HSE06, b and Vzz are from the principal values whose axes lie nearest to HSE06's. An atom's spin is the net spin, in electrons, of all the space that is nearer to it than to any other atom, so a vacancy's is shared among its neighbours. The parts by angular momentum are those within its PAW sphere, which misses much of a diffuse orbital and can take in some of a neighbour's. Places are in Å from the defect's middle. They and the axes are in the Cartesian frame of the primitive cell below. A small v is a vacancy.", "notes": ["The quadrupole coupling of Al may be somewhat too small, through its PAW file."], "structure_in_HSE06": {"in_words": "One Ca lies 0.46 Å from a 6-fold site of Al, with 6 O at 2.03 to 2.47 Å. One La lies 0.58 Å from a 6-fold site of Al, with 10 O at 2.14 to 2.99 Å. Those two atoms are 3.38 Å apart.", "atoms_as_element_x_y_z_spin": ["Ca 1.17 -0.65 1.03 0.00", "La -1.17 0.65 -1.03 0.03", "O 3.15 -0.77 1.45 0.00", "O 0.19 1.15 1.35 0.00", "O 0.02 -2.33 1.50 0.00", "O -0.34 2.61 -0.75 0.02", "O -3.30 0.64 -0.73 0.00", "O -0.04 -1.19 -0.78 0.41", "O 1.82 0.69 -0.83 0.00", "O 0.28 0.66 -3.00 0.00", "O -2.05 -0.58 -2.98 0.00", "O 1.95 -2.00 -0.89 0.48", "O -1.97 2.07 -2.96 0.01"]}, "spin_on_all_atoms_by_element": {"HSE06": {"Al": -0.01, "Ca": 0.0, "La": 0.03, "O": 0.98}, "DD-PBE0": {"Al": -0.01, "Ca": -0.01, "La": 0.03, "O": 0.99}, "r²SCAN": {"Al": -0.01, "Ca": 0.0, "La": 0.04, "O": 0.98}, "PBEsol": {"Al": 0.0, "Ca": 0.0, "La": 0.04, "O": 0.96}}, "isotopes": {"¹³⁹La": {"I": "7/2", "γ/2π_MHz/T": 6.061, "Q_barn": 0.2, "natural_abundance_percent": 99.91, "tests_on_radicals": {"with pure d spin": "none", "with s-like spin": {"all_electron_a_in_HSE06_MHz": 2920, "VASP's_error_percent": {"HSE06": -8, "r²SCAN": -11, "PBEsol": -17}}, "VASP's_error_in_b_in_HSE06_percent": -2}}, "⁴³Ca": {"I": "7/2", "γ/2π_MHz/T": -2.869, "Q_barn": -0.0408, "natural_abundance_percent": 0.135, "tests_on_radicals": {"with s-like spin": {"all_electron_a_in_HSE06_MHz": -299, "VASP's_error_percent": {"HSE06": 2, "r²SCAN": 3, "PBEsol": 3}}, "VASP's_error_in_b_in_HSE06_percent": -3}}, "¹⁷O": {"I": "5/2", "γ/2π_MHz/T": -5.774, "Q_barn": -0.0256, "natural_abundance_percent": 0.038, "tests_on_radicals": {"with s-like spin": {"all_electron_a_in_HSE06_MHz": -275, "VASP's_error_percent": {"HSE06": 3, "r²SCAN": 15, "PBEsol": 6}}, "with pure p spin": {"all_electron_a_in_HSE06_MHz": -58.8, "VASP's_error_percent": {"HSE06": 5, "r²SCAN": 69, "PBEsol": 19}}, "VASP's_error_in_b_in_HSE06_percent": 2}}, "²⁷Al": {"I": "5/2", "γ/2π_MHz/T": 11.103, "Q_barn": 0.1466, "natural_abundance_percent": 100.0, "tests_on_radicals": {"with s-like spin": {"all_electron_a_in_HSE06_MHz": 640, "VASP's_error_percent": {"HSE06": -1, "r²SCAN": -5, "PBEsol": 0}}, "with pure p spin": {"all_electron_a_in_HSE06_MHz": -118, "VASP's_error_percent": {"HSE06": 4, "r²SCAN": 11, "PBEsol": -4}}, "VASP's_error_in_b_in_HSE06_percent": 0}}}, "about_the_shells": "No symmetry was imposed on the runs. The approximate point group has those of the crystal's operations that keep the nearby atoms within 0.07 Å (0.2 Å in a flexible network, if its bonds match), and the main spins and their couplings within 15%, in HSE06 or on a mesh if one was run. Spins and tensors are averaged over it, since the supercell and its k-point often have less symmetry than the defect. Where they split like nuclei by more than that, the group found is too low. A shell is the nuclei of one element that lie about as far from the defect's middle and whose principal values match within about 5% of the largest, by symmetry or by chance. Its values are their mean, and its place, neighbours and axis are those of one of them. Only the defect's own atoms, those with the most spin and the most strongly coupled are given, and none that lies nearly as close to the defect's image in the next cell. The values are for one frozen structure, whose spin can be gathered on fewer atoms than ESR finds. A real centre that hops or tunnels between like distortions shows their average, and one on another of the host's sites may differ.", "approximate_point_group": "C1", "shells": [{"nucleus": "¹³⁹La", "count": 1, "role": "the defect's own", "place_Å": "-1.17 0.65 -1.03", "from_the_nearest_atom_with_the_most_spin_Å": 4.09, "neighbours": "10 O at 2.14 to 2.99 Å", "spin_on_each_atom": {"HSE06": 0.033, "DD-PBE0": 0.03, "r²SCAN": 0.038, "PBEsol": 0.043}, "spin_in_its_sphere_in_HSE06": {"s": 0.003, "p": 0.022, "d": 0.009, "f": 0.003}, "isotropic_a_MHz": {"HSE06": 59.0, "DD-PBE0": 71.3, "r²SCAN": 62.4, "PBEsol": 3.3}, "axial_b_MHz": {"HSE06": 55.3, "DD-PBE0": 50.8, "r²SCAN": 66.4, "PBEsol": 72.3}, "principal_values_in_HSE06_MHz": [170, 3.99, 3.36], "axis_of_b_in_HSE06": "-0.30 0.95 -0.04"}, {"nucleus": "⁴³Ca", "count": 1, "role": "the defect's own", "place_Å": "1.17 -0.65 1.03", "from_the_nearest_atom_with_the_most_spin_Å": 2.47, "neighbours": "6 O at 2.03 to 2.47 Å", "spin_on_each_atom": {"HSE06": -0.004, "DD-PBE0": -0.005, "r²SCAN": -0.004, "PBEsol": -0.002}, "spin_in_its_sphere_in_HSE06": {"s": -0.002, "d": -0.004}, "isotropic_a_MHz": {"HSE06": 4.12, "DD-PBE0": 4.65, "r²SCAN": 3.29, "PBEsol": 2.46}, "axial_b_MHz": {"HSE06": -0.22, "DD-PBE0": -0.2, "r²SCAN": -0.31, "PBEsol": -0.43}, "principal_values_in_HSE06_MHz": [4.43, 4.25, 3.68], "axis_of_b_in_HSE06": "0.74 -0.66 -0.14", "quadrupole_coupling_eQVzz/h_MHz": {"HSE06": -6.1, "DD-PBE0": -6.16, "r²SCAN": -6.04, "PBEsol": -5.96}, "η_in_HSE06": 0.46}, {"nucleus": "¹⁷O", "count": 1, "role": "the one with the most spin in HSE06", "place_Å": "1.95 -2.00 -0.89", "neighbours": "3 Al at 1.86 to 1.96 Å and 1 Ca at 2.47 Å", "spin_on_each_atom": {"HSE06": 0.479, "DD-PBE0": 0.498, "r²SCAN": 0.429, "PBEsol": 0.386}, "spin_in_its_sphere_in_HSE06": {"s": 0.011, "p": 0.409}, "isotropic_a_MHz": {"HSE06": -61.7, "DD-PBE0": -68.6, "r²SCAN": -77.2, "PBEsol": -37.2}, "core's_part_of_a_in_HSE06_MHz": 66.3, "axial_b_MHz": {"HSE06": -78.7, "DD-PBE0": -82.1, "r²SCAN": -70.5, "PBEsol": -61.4}, "principal_values_in_HSE06_MHz": [-219, 17.3, 16.9], "axis_of_b_in_HSE06": "0.84 -0.35 -0.41", "quadrupole_coupling_eQVzz/h_MHz": {"HSE06": -7.17, "DD-PBE0": -7.65, "r²SCAN": -5.94, "PBEsol": -4.83}, "η_in_HSE06": 0.32}, {"nucleus": "¹⁷O", "count": 1, "place_Å": "-0.04 -1.19 -0.78", "from_the_nearest_atom_with_the_most_spin_Å": 2.14, "neighbours": "2 Al at 1.87 to 1.92 Å, 1 O at 2.14 Å, 1 La at 2.18 Å and 1 Ca at 2.24 Å", "spin_on_each_atom": {"HSE06": 0.412, "DD-PBE0": 0.418, "r²SCAN": 0.384, "PBEsol": 0.348}, "spin_in_its_sphere_in_HSE06": {"s": 0.012, "p": 0.361}, "isotropic_a_MHz": {"HSE06": -72.8, "DD-PBE0": -79.8, "r²SCAN": -82.7, "PBEsol": -45.9}, "core's_part_of_a_in_HSE06_MHz": 58.5, "axial_b_MHz": {"HSE06": -69.6, "DD-PBE0": -70.9, "r²SCAN": -65.1, "PBEsol": -57.1}, "principal_values_in_HSE06_MHz": [-212, -3.42, -2.97], "axis_of_b_in_HSE06": "0.80 -0.59 0.10", "quadrupole_coupling_eQVzz/h_MHz": {"HSE06": -6.91, "DD-PBE0": -7.12, "r²SCAN": -6.15, "PBEsol": -5.15}, "η_in_HSE06": 0.77}, {"nucleus": "²⁷Al", "count": 1, "place_Å": "1.22 -0.68 -2.15", "from_the_nearest_atom_with_the_most_spin_Å": 1.96, "neighbours": "6 O at 1.80 to 1.99 Å", "spin_on_each_atom": {"HSE06": -0.008, "DD-PBE0": -0.009, "r²SCAN": -0.007, "PBEsol": -0.005}, "spin_in_its_sphere_in_HSE06": {"s": -0.002, "p": -0.004, "d": -0.002}, "isotropic_a_MHz": {"HSE06": -15.5, "DD-PBE0": -16.8, "r²SCAN": -13.5, "PBEsol": -12.5}, "axial_b_MHz": {"HSE06": 0.55, "DD-PBE0": 0.49, "r²SCAN": 0.56, "PBEsol": 0.62}, "principal_values_in_HSE06_MHz": [-16.5, -15.6, -14.4], "quadrupole_coupling_eQVzz/h_MHz": {"HSE06": 3.94, "DD-PBE0": 3.96, "r²SCAN": 3.85, "PBEsol": 4.0}, "η_in_HSE06": 0.71}, {"nucleus": "²⁷Al", "count": 1, "place_Å": "1.08 -3.46 -1.64", "from_the_nearest_atom_with_the_most_spin_Å": 1.86, "neighbours": "6 O at 1.86 to 1.99 Å", "spin_on_each_atom": {"HSE06": -0.005, "DD-PBE0": -0.006, "r²SCAN": -0.005, "PBEsol": -0.003}, "spin_in_its_sphere_in_HSE06": {"s": -0.001, "p": -0.003, "d": -0.001}, "isotropic_a_MHz": {"HSE06": -11.7, "DD-PBE0": -12.4, "r²SCAN": -10.8, "PBEsol": -9.38}, "axial_b_MHz": {"HSE06": 0.71, "DD-PBE0": 0.7, "r²SCAN": 0.61, "PBEsol": 0.58}, "principal_values_in_HSE06_MHz": [-12.8, -12.0, -10.3], "axis_of_b_in_HSE06": "0.14 0.91 0.38", "quadrupole_coupling_eQVzz/h_MHz": {"HSE06": -2.7, "DD-PBE0": -2.63, "r²SCAN": -2.86, "PBEsol": -3.09}, "η_in_HSE06": 0.93}, {"nucleus": "¹⁷O", "count": 1, "place_Å": "4.23 -3.50 -0.76", "from_the_nearest_atom_with_the_most_spin_Å": 2.74, "neighbours": "4 Al at 1.84 to 1.98 Å", "spin_on_each_atom": {"HSE06": 0.019, "DD-PBE0": 0.018, "r²SCAN": 0.023, "PBEsol": 0.025}, "spin_in_its_sphere_in_HSE06": {"s": 0.001, "p": 0.017}, "isotropic_a_MHz": {"HSE06": -3.55, "DD-PBE0": -3.83, "r²SCAN": -4.54, "PBEsol": -2.49}, "core's_part_of_a_in_HSE06_MHz": 2.88, "axial_b_MHz": {"HSE06": -3.7, "DD-PBE0": -3.47, "r²SCAN": -4.18, "PBEsol": -4.24}, "principal_values_in_HSE06_MHz": [-10.9, 0.15, 0.14], "axis_of_b_in_HSE06": "0.74 -0.64 0.20", "quadrupole_coupling_eQVzz/h_MHz": {"HSE06": 2.28, "DD-PBE0": 2.3, "r²SCAN": 2.13, "PBEsol": 2.07}, "η_in_HSE06": 0.37}, {"nucleus": "¹⁷O", "count": 1, "place_Å": "2.59 -3.41 -2.95", "from_the_nearest_atom_with_the_most_spin_Å": 2.58, "neighbours": "4 Al at 1.85 to 1.99 Å", "spin_on_each_atom": {"HSE06": 0.02, "DD-PBE0": 0.017, "r²SCAN": 0.026, "PBEsol": 0.03}, "spin_in_its_sphere_in_HSE06": {"s": 0.001, "p": 0.018}, "isotropic_a_MHz": {"HSE06": -2.73, "DD-PBE0": -2.82, "r²SCAN": -4.03, "PBEsol": -2.08}, "core's_part_of_a_in_HSE06_MHz": 2.96, "axial_b_MHz": {"HSE06": -3.83, "DD-PBE0": -3.44, "r²SCAN": -4.81, "PBEsol": -5.2}, "principal_values_in_HSE06_MHz": [-10.4, 1.12, 1.08], "axis_of_b_in_HSE06": "-0.18 0.61 0.77", "quadrupole_coupling_eQVzz/h_MHz": {"HSE06": 2.43, "DD-PBE0": 2.47, "r²SCAN": 2.24, "PBEsol": 2.15}, "η_in_HSE06": 0.56}], "agreement_between_methods": {"about": "Each is against HSE06. The overlap is 1 − Σ|s − s′|/Σ(|s| + |s′|) over all atoms, and is 1 where their spins are the same. The counts and the mean are over the shells above that have a principal value of 5 MHz or more in HSE06, and the mean is of the changes' sizes, in the principal value whose axis lies nearest to that of HSE06's largest.", "DD-PBE0": {"overlap_of_the_atoms'_spins": 0.98, "shells_with_the_same_sign_of_a": "7 of 7", "same_strongest_shell": true, "mean_change_in_the_largest_principal_value_percent": 5}, "r²SCAN": {"overlap_of_the_atoms'_spins": 0.92, "shells_with_the_same_sign_of_a": "7 of 7", "same_strongest_shell": true, "mean_change_in_the_largest_principal_value_percent": 12}, "PBEsol": {"overlap_of_the_atoms'_spins": 0.85, "shells_with_the_same_sign_of_a": "7 of 7", "same_strongest_shell": false, "mean_change_in_the_largest_principal_value_percent": 17}}, "host_crystal": {"space_group": "R-3c", "primitive_cell_Å": ["-4.7596 0.0000 0.0000", "2.3798 -4.1219 0.0000", "-2.3798 1.3740 4.3321"], "supercell_matrix": [[-2, -3, -1], [0, 2, -1], [3, 0, -1]], "nearest_image_Å": 12.7}, "run_times": ["a rough start in PBEsol or PBEsol+U, an HSE06 relaxation, and the couplings in HSE06 and then in the three other methods, in VASP (190 atoms): 9,348 s on 16 vCPUs (AMD EPYC)."]}